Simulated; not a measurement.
{"formula": "TiN", "space_group": "Fm-3m", "property": "an error bar on a formation energy", "method": {"name": "BEEF-vdW's ensemble, starting from the crystal as relaxed in r²SCAN", "program": "VASP 6.6.1", "settings": {"compare": "elements"}, "run_in": "BEEF-vdW", "as_run": ["Energies in BEEF-vdW, by VASP. Each spread is one standard deviation over its ensemble of functionals, with the structures and densities held.", "The crystal was relaxed again in BEEF-vdW, without spin, as its ground state had no moments, and its volume grew by 1.4%."], "by_quantity": ["formation energy: BEEF-vdW, with its ensemble's spread"], "in_general": "The crystal, its elements and competing phases are relaxed in BEEF-vdW, a trained functional with an ensemble of variants (Wellendorff et al., 2012). Of our 124 nonmagnetic compounds, 65% had a measured enthalpy within one spread. BEEF-vdW's formation enthalpies were 0.18 eV per atom too shallow for insulators, 0.12 for carbides, nitrides and borides, and about right for intermetallics. The spread misses errors that all variants share, as in NiO. VASP gives the energies, their parts, forces and stresses, and ASE makes the ensemble's members from the parts. Our own scripts step the structures to their minima, take differences between phases, and work out the members' spread and shares."}, "notes": ["Energies in BEEF-vdW, by VASP. Each spread is one standard deviation over its ensemble of functionals, with the structures and densities held.", "It wasn't set against any competing phase."], "structure": {"cell": {"a": 4.232}, "sites": [["Ti", "4a", 0, 0, 0], ["N", "4b", 0.5, 0.5, 0.5]], "relaxed_in": "r²SCAN", "starting_structure": "a measured one from the Crystallography Open Database"}, "values": {"formation_energy_in_BEEF-vdW_in_eV_per_atom": -1.641, "spread_of_the_formation_energy_over_BEEF-vdW's_ensemble_in_eV_per_atom": 0.229}, "notes_on_the_results": {"notes": ["The crystal was relaxed again in BEEF-vdW, without spin, as its ground state had no moments, and its volume grew by 1.4%.", "Formation energy: −1.641 eV per atom, with a spread of 0.229, from hcp Ti (space group P6_3/mmc) and N₂ molecules."], "on_the_method": {"uncertainty_of_the_calculation": {"formation energy": "0.23 eV per atom"}}}, "run_times": {"this_calculation": ["VASP, BEEF-vdW single point (2 atoms, 6×6×6 k-mesh, light settings): 8 s on 16 vCPUs (AMD EPYC).", "The learned potential PET-OMat, finite-difference Hessian to precondition DFT's relaxation, 2 runs (2 atoms): 6 to 8 s each on 4 vCPUs (AMD EPYC).", "VASP, BEEF-vdW relaxation, 2 runs (2 atoms, 3 steps): 32 s (13×13×13 k-mesh) and 54 s (18×18×18 k-mesh) on 16 vCPUs (Intel Xeon).", "VASP, BEEF-vdW single point with its error ensemble, 3 runs (2 atoms): from 22 s (18×18×18 k-mesh) to 3.0 min (1 k-point) on 16 vCPUs, summing to 3.9 min.", "Together these used 88 vCPU-minutes."]}}